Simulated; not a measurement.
{"property": "migration barrier, by several methods", "host": "TiO2", "host_structure": "anatase", "defect": "interstitial Ar", "charge": 0, "unpaired_electrons": 0, "definition": "The highest point of the lowest path that was found on which the guest can travel without end in at least one direction, counted from the defect's lowest form (a form is a relaxed local minimum), at a fixed charge and spin. As for diffusion in equilibrium, the path needn't pass through that form, though a guest that starts there has to get out of it first. The guest may take a host atom's site while that atom stays beside it (within 3.3 Å for the lowest form, unless the path has a lower one, and about 4.7 Å on the way, or 0.3 Å more in the larger cell). It leaves out the energy to form the defect, and any trapping at others. That path is r²SCAN's, for travel in all three dimensions. Only this charge was tried. It needn't be the stable one at a given Fermi level.", "in_every_method": "The structures are r²SCAN's, in fixed supercells on the host's r²SCAN lattice, and the other methods' values are at those. A method shares the doubts of those that it builds on. There is no zero-point, thermal or spin–orbit term, and the two functionals have no added dispersion term. The values are for supercells with no spin polarisation, and a state with opposite moments on two parts of the defect can be lower.", "check_against_measurements": "The only measured barriers of interstitials in oxides were of H, Li and He in TiO₂, SnO₂ and In₂O₃. The methods agreed far better with each other than with those. The search can miss a lower form or path, which no later method would mend, and a measured barrier can include trapping or be along a harder direction.", "methods": [{"method": "r²SCAN", "program": "dft", "how": "Plane-wave PAW DFT, on the host's r²SCAN lattice, with the supercell fixed and all atoms free. Forms were relaxed from many starts and joined by climbing-image elastic bands, in r²SCAN at 420 eV, in 96 sites with one mean-value k-point. The search then went on from its low forms and hops in 216 sites with one mean-value k-point. In all it took 86 relaxations and 76 bands in r²SCAN. r²SCAN's barrier is from single points on the deciding structures, at 520 eV with 2×2×2 k-points. Those runs were made earlier, and aren't among the times below.", "known_error": "It missed 5 measured barriers in oxides by 0.42 eV on average (at worst 1.16 too low).", "barrier_eV": 0.58}, {"method": "HSE06", "program": "dft", "how": "r²SCAN's value, plus the change from r²SCAN to HSE06 in self-consistent single points, in 96 sites at 520 eV with one mean-value k-point.", "known_error": "It missed 5 measured barriers in oxides by 0.44 eV on average (at worst 1.17 too low).", "barrier_eV": 0.52}, {"method": "RPA+ on r²SCAN's orbitals", "program": "dft", "how": "r²SCAN's value, plus the change from r²SCAN to exact exchange with random-phase correlation and a local short-range correction, evaluated once on r²SCAN's orbitals. That is for the whole cell of 96 sites at 500 eV, without the cores' correlation, at the one k-point (½, ½, 0).", "known_error": "It missed 5 measured barriers in oxides by 0.47 eV on average (at worst 1.16 too low). Another k-point moved its change by up to 0.24 eV in a test with a small gap, and by 0.03 or less in four others.", "barrier_eV": 0.59, "each_run_with_its_scf": ["26.6 minutes on 32 vCPUs, with 26 GiB", "25.4 minutes on 32 vCPUs, with 26 GiB"]}, {"method": "RPA+ on HSE06's orbitals", "program": "dft", "how": "HSE06's value, plus the change from HSE06 to exact exchange with random-phase correlation and a local short-range correction, evaluated once on HSE06's orbitals. That is for the whole cell of 96 sites at 500 eV, without the cores' correlation, at the one k-point (½, ½, 0).", "known_error": "It missed 5 measured barriers in oxides by 0.47 eV on average (at worst 1.16 too low). Other k-points moved its change by up to 0.05 eV in five hops in Si and Ge.", "barrier_eV": 0.6, "each_run_with_its_scf": ["35.6 minutes on 32 vCPUs, with 36 GiB", "31.6 minutes on 32 vCPUs, with 36 GiB"]}, {"method": "CCSD(T) embedded in RPA+", "program": "dft", "how": "The value in RPA+ on HSE06's orbitals, plus the change when coupled cluster with singles, doubles and perturbative triples replaces it for 80 electrons on and around 1 Ar, 7 O and 2 Ti, in the same cell and at the same k-point. It keeps about 8 to 11 virtual natural orbitals for each occupied one, with an MP2 correction for more. The rest of the crystal stays in RPA+.", "known_error": "It missed 5 measured barriers in oxides by 0.46 eV on average (at worst 1.13 too low). A larger region or more virtual orbitals moved it by up to 0.03 eV in five simple closed-shell hops.", "barrier_eV": 0.58, "each_run_with_its_scf_and_rpa": ["125.4 minutes on 60 vCPUs, with 45 GiB", "112.6 minutes on 60 vCPUs, with 45 GiB"]}], "warnings_in_those_runs": {"correlation_precision": "With these settings, the correlated method runs partly below double precision."}, "structures": {"about": "r²SCAN's places in the smaller cell, in Å, of the atoms near the change, at the minimum and then at the saddle, where like atoms are paired by nearness. The saddle needn't lie beside the minimum, so the arrows needn't show a single hop, and an atom's periodic image may be nearer to the guest than the place that is shown. A star marks CCSD(T)'s region.", "unit_cell_ang": [[3.778, 0.0, 0.0], [0.0, 3.778, 0.0], [0.0, 0.0, 9.583]], "supercell_ang": [[-7.556, -7.556, 0.0], [7.556, -7.556, 0.0], [0.0, 7.556, 9.583]], "atoms": ["Ar* 0.00 0.00 0.00 → -1.09 0.06 -0.82", "O* -2.27 -0.01 0.73 → -2.44 -0.48 1.06", "O* 0.44 -2.36 -0.35 → 0.29 -2.07 -0.24", "O* 0.44 2.36 -0.35 → 0.35 2.14 -0.31", "Ti* -1.69 -1.93 0.15 → -1.65 -2.03 0.31", "Ti* -1.68 1.94 0.15 → -1.55 2.29 0.06", "O* 0.36 0.00 -2.70 → 0.46 -0.01 -2.76", "O* -1.53 1.80 -1.80 → -1.52 2.22 -1.99", "O* 2.44 0.00 0.57 → 2.06 0.02 0.54", "O* -1.53 -1.80 -1.80 → -1.53 -2.15 -1.96", "Ti 0.39 1.98 -2.26 → 0.40 1.99 -2.34", "O -3.44 0.00 -2.68 → -3.29 -0.01 -2.68", "Ti 0.39 -1.98 -2.25 → 0.33 -2.01 -2.32", "O 0.34 0.00 2.92 → 0.33 0.08 2.94", "O -3.46 2.01 -0.32 → -3.38 1.89 -0.33", "Ti 2.25 1.98 0.13 → 2.20 1.91 0.14", "Ti 2.25 -1.99 0.13 → 2.13 -1.89 0.14", "Ti -1.67 0.00 2.52 → -1.64 0.00 2.56", "O -1.41 1.88 2.10 → -1.47 1.88 1.91", "O -1.42 -1.89 2.10 → -1.21 -2.02 2.24", "O -3.47 -2.02 -0.32 → -3.45 -2.12 -0.40"]}, "run_times": ["r²SCAN single point, in the DFT code, 2 runs (97 atoms): 12 to 14 s each on 16 vCPUs (AMD EPYC).", "HSE06 single point, in the DFT code, 2 runs (97 atoms): 65 to 66 s each on 16 vCPUs (AMD EPYC).", "RPA+ single point on r²SCAN's orbitals, in the DFT code, 2 runs (97 atoms): 1,525 to 1,600 s each on 32 vCPUs (AMD EPYC).", "RPA+ single point on HSE06's orbitals, in the DFT code, 2 runs (97 atoms): 1,901 to 2,140 s each on 32 vCPUs (AMD EPYC).", "CCSD(T) within RPA+ single point on HSE06's orbitals, in the DFT code, 2 runs (97 atoms): 6,760 to 7,523 s each on 60 vCPUs (Intel Xeon)."]}